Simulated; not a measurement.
{"material": "amorphous SiO₂/largely crystalline HfO₂ with an oxide layer of 75% Th and 25% Ba", "family": "dipole layers between amorphous silica and largely crystalline hafnia", "design": {"dopant": "Th", "codopant": "Ba", "share": 25}, "added_cations_1e14_per_cm2": {"Ba": 1.81, "Th": 5.44}, "method": "Learned potentials made this structure. NEP89 quenched the two films, and PET-MAD relaxed them, and then, with every mass set to 25 u, melted the middle of the stack at 5000 K, held it at 3200 K for 4.5 ps, cooled it to 1400 K in 9 ps and then to 100 K, and relaxed it. r²SCAN at 500 eV (PAW, Γ point, dipole correction) then relaxed it for up to 12 steps, towards 0.12 eV/Å. Atoms tagged 0 stayed where the potentials put them, and those tagged 2 moved as one body. The undoped stacks' and crystalline oxides' values were calculated beforehand in the DFT code, with the same PAW files. A threshold shift is the vacuum step of a blank, which is the same stack with a layer of HfO₂, less this stack's.", "check_against_measurements": "This method missed its check: for six elements, differences between mean shifts were 0.32 V off, where 0.25 was allowed and predicting no change gives 0.44. That supports a large change's direction, and not its size. The other quantities are unchecked. No measured shift was compared for Ba. No measured shift was compared for Th.", "limits": "There is no silicon channel, gate metal or fixed charge, and the layer was put at the interface by hand. The potentials have no explicit long-range electrostatics. PET-MAD's energies favour large dipoles more than r²SCAN's do, so it probably exaggerates differences between layers. The slab's free faces can set its gap. The melt's height is fixed by an assumed volume for each oxide, which the added thickness mostly repeats.", "note": "This is one small glass. Its step scatters from glass to glass by 0.6 to 1.2 V, depending on the layer, so only the mean of many is a prediction. A state's shares are as the DFT code divides it among the atoms, and another division would give other shares.", "zero_of_the_shifts": "The blank only adds HfO₂ to HfO₂, which should shift nothing, yet its vacuum step lies 0.26 ± 0.05 V from that of the stack with no layer, for an unknown cause. So the zero of these shifts is unsure by about that much, and those from the blank were mostly more negative than the measured ones.", "threshold_shift_of_all_cells_V": {"mean": -0.793, "standard_error": 0.072, "cells": 128, "mean_from_the_stack_with_no_layer": -0.529}, "r2SCAN": {"vacuum_step_hafnia_less_silica_eV": -0.487, "slab_gap_eV": 3.824, "highest_filled_state_shares": {"O": 0.94, "Si": 0.03, "Hf": 0.01, "Th": 0.01, "Ba": 0.02}, "lowest_empty_state_shares": {"O": 0.41, "Si": 0.0, "Hf": 0.57, "Th": 0.02, "Ba": 0.0}, "threshold_shift_V": -0.529, "largest_force_left_eV_per_angstrom": 0.058, "dopants": {"Ba": {"effective_coordination_number": 4.89, "oxygen_bond_angstrom": 2.622, "share_of_its_oxygens_on_Si": 0.55, "share_of_its_oxygens_on_Hf": 0.36}, "Th": {"effective_coordination_number": 5.43, "oxygen_bond_angstrom": 2.336, "share_of_its_oxygens_on_Si": 0.29, "share_of_its_oxygens_on_Hf": 0.82}}, "Si_O_Si_bridges": 42, "oxygens_on_one_Si": 12, "O_O_bonds": 0}, "structure_from_the_learned_potentials": {"cell_angstrom": [10.5, 10.5, 30.0], "elements": "O Si O O O Si Si Si Si O O Si O O O O Si O O O O O O Si O Si O O O O O Si O O O O Si O O Si O O Si O Si Si O O O Si Si Si Si O Si Si O Si O O O Si Si O O O O O O O O O O Hf O O O Hf Hf Hf O O O Hf O O O O Hf Hf Hf Hf O Hf Hf O O O O O Hf Hf O O O Hf Hf Hf O O O O O O O Hf O O O O O O O Hf O O Hf Hf Hf O O Hf O O O O Hf O O O O O O Hf O Th Th Th O O O Th O O O Ba Th O O Ba Th O O O O O", "tags": "1001110111111100000110001101011101111010101110000101000111010000011100012222111221212111111121221122212122212222111211122112121221112211221122121111111111111111111111", "positions_angstrom": [[3.104, 6.442, 10.727], [4.524, 10.298, 5.967], [1.972, 4.996, 6.513], [3.27, 0.162, 9.743], [4.725, 4.409, 10.818], [8.658, 5.977, 11.553], [3.104, 3.962, 7.083], [0.879, 9.563, 11.918], [5.68, 9.133, 11.418], [9.839, 10.03, 12.094], [2.361, 0.812, 14.38], [1.92, 2.348, 14.748], [5.755, 3.232, 13.066], [9.103, 4.583, 12.258], [4.598, 0.019, 7.605], [3.506, 0.895, 5.304], [0.924, 6.164, 6.978], [7.426, 4.479, 6.36], [9.435, 8.549, 8.677], [1.022, 6.179, 12.799], [7.07, 9.947, 11.7], [1.912, 10.171, 6.909], [0.801, 6.593, 8.547], [9.848, 1.529, 6.311], [8.464, 1.702, 12.222], [6.733, 7.208, 13.331], [3.828, 8.836, 5.743], [4.399, 9.957, 12.063], [4.62, 3.964, 6.416], [6.678, 8.258, 14.476], [7.382, 5.609, 10.581], [0.004, 7.624, 9.575], [3.237, 8.404, 8.262], [2.13, 4.341, 11.019], [8.718, 9.531, 17.3], [3.331, 5.363, 13.239], [3.454, 0.533, 11.3], [7.57, 10.186, 7.56], [1.49, 9.018, 13.337], [2.565, 8.672, 6.787], [0.933, 3.157, 13.764], [9.697, 3.078, 6.718], [5.406, 3.104, 11.498], [5.761, 7.676, 12.061], [1.816, 9.785, 14.772], [2.15, 1.126, 6.187], [9.974, 0.565, 7.624], [9.91, 5.659, 6.594], [6.497, 2.114, 6.947], [3.395, 4.933, 10.099], [7.138, 0.727, 6.377], [8.464, 0.267, 11.528], [8.919, 4.444, 7.066], [8.658, 4.427, 8.685], [4.135, 9.626, 8.89], [7.267, 4.313, 9.645], [5.362, 9.087, 9.808], [2.336, 5.719, 12.025], [6.092, 4.233, 8.562], [1.847, 0.436, 11.705], [2.488, 2.455, 7.083], [8.942, 10.105, 8.442], [6.124, 3.7, 7.019], [1.508, 7.546, 6.304], [8.492, 1.073, 5.532], [9.759, 6.61, 10.558], [8.77, 0.342, 9.895], [0.913, 8.606, 10.569], [3.309, 4.565, 8.548], [6.03, 0.002, 5.431], [0.724, 1.404, 5.454], [4.222, 1.954, 11.366], [3.53, 2.711, 22.878], [5.28, 3.828, 23.159], [0.034, 5.238, 22.678], [5.274, 5.198, 24.628], [8.76, 3.854, 21.098], [7.2, 1.153, 20.665], [10.424, 8.477, 17.295], [7.033, 1.244, 24.269], [7.031, 10.488, 22.687], [5.089, 4.237, 21.078], [1.779, 10.448, 24.641], [7.02, 4.844, 20.327], [7.028, 7.962, 22.87], [4.98, 8.706, 21.03], [0.594, 10.442, 18.315], [10.464, 5.223, 19.451], [10.328, 6.822, 20.728], [3.716, 2.806, 20.435], [10.433, 3.258, 20.22], [4.765, 4.691, 14.616], [3.519, 5.238, 22.678], [9.311, 5.019, 17.675], [8.784, 3.826, 23.162], [8.777, 5.201, 24.629], [7.469, 4.639, 18.236], [5.719, 8.133, 17.34], [8.786, 10.449, 24.639], [5.281, 10.449, 24.642], [5.278, 9.079, 23.169], [6.08, 2.91, 17.628], [3.528, 10.487, 22.685], [4.103, 3.129, 18.556], [0.033, 2.711, 22.88], [3.524, 6.49, 24.263], [1.781, 3.829, 23.166], [0.095, 10.079, 20.301], [0.032, 10.489, 22.681], [0.027, 7.963, 22.873], [5.284, 2.391, 24.689], [1.773, 7.642, 24.693], [9.019, 6.986, 17.586], [3.008, 9.226, 15.751], [9.423, 1.316, 20.368], [3.532, 1.242, 24.269], [0.196, 8.168, 19.284], [9.681, 4.627, 15.72], [7.553, 1.691, 17.419], [1.783, 2.391, 24.696], [5.279, 7.639, 24.691], [6.342, 5.688, 13.793], [8.316, 6.449, 20.398], [7.026, 6.492, 24.258], [5.864, 6.362, 19.663], [7.023, 5.237, 22.674], [3.711, 10.146, 20.471], [8.779, 9.079, 23.165], [0.033, 1.24, 24.269], [1.867, 9.426, 21.062], [1.841, 3.585, 20.989], [3.85, 7.725, 16.984], [7.035, 2.712, 22.875], [8.774, 7.641, 24.69], [6.935, 10.214, 19.498], [2.507, 1.278, 19.796], [1.777, 9.079, 23.166], [3.526, 7.962, 22.879], [6.189, 3.784, 15.767], [8.611, 1.721, 14.954], [1.777, 5.199, 24.64], [8.782, 2.392, 24.696], [4.992, 1.236, 20.847], [0.027, 6.493, 24.263], [6.735, 2.798, 19.703], [2.939, 1.022, 17.514], [9.631, 1.233, 16.914], [8.015, 3.47, 13.997], [3.175, 3.364, 15.018], [1.733, 6.665, 21.162], [10.106, 3.078, 18.28], [3.79, 6.585, 20.609], [3.826, 6.065, 15.768], [9.072, 8.975, 21.026], [8.233, 7.064, 12.651], [6.542, 10.258, 15.688], [7.301, 8.086, 18.954], [1.271, 2.165, 16.243], [3.64, 9.645, 18.528], [0.183, 2.696, 11.254], [1.343, 5.416, 14.907], [0.476, 9.848, 15.689], [1.004, 7.043, 16.248], [6.818, 3.036, 10.61], [4.914, 1.411, 16.822], [3.152, 6.868, 18.557]]}, "structure_after_r2SCAN": {"cell_angstrom": [10.5, 10.5, 30.0], "elements": "O Si O O O Si Si Si Si O O Si O O O O Si O O O O O O Si O Si O O O O O Si O O O O Si O O Si O O Si O Si Si O O O Si Si Si Si O Si Si O Si O O O Si Si O O O O O O O O O O Hf O O O Hf Hf Hf O O O Hf O O O O Hf Hf Hf Hf O Hf Hf O O O O O Hf Hf O O O Hf Hf Hf O O O O O O O Hf O O O O O O O Hf O O Hf Hf Hf O O Hf O O O O Hf O O O O O O Hf O Th Th Th O O O Th O O O Ba Th O O Ba Th O O O O O", "tags": "1001110111111100000110001101011101111010101110000101000111010000011100012222111221212111111121221122212122212222111211122112121221112211221122121111111111111111111111", "positions_angstrom": [[3.032, 6.402, 10.735], [4.524, 10.298, 5.967], [1.972, 4.996, 6.513], [3.225, 0.128, 9.72], [4.699, 4.383, 10.808], [8.631, 5.945, 11.538], [3.104, 3.962, 7.083], [0.852, 9.531, 11.871], [5.662, 9.097, 11.392], [9.81, 9.976, 12.06], [2.257, 0.685, 14.35], [1.788, 2.225, 14.672], [5.688, 3.101, 13.023], [9.06, 4.52, 12.17], [4.598, 0.019, 7.605], [3.506, 0.895, 5.304], [0.924, 6.164, 6.978], [7.426, 4.479, 6.36], [9.435, 8.549, 8.677], [0.916, 6.097, 12.763], [7.055, 9.895, 11.697], [1.912, 10.171, 6.909], [0.801, 6.593, 8.547], [9.848, 1.529, 6.311], [8.436, 1.669, 12.177], [6.608, 7.077, 13.244], [3.828, 8.836, 5.743], [4.377, 9.924, 12.025], [4.62, 3.964, 6.416], [6.446, 8.1, 14.397], [7.352, 5.617, 10.55], [-0.013, 7.614, 9.569], [3.237, 8.404, 8.262], [2.075, 4.285, 10.966], [8.554, 9.365, 17.132], [3.222, 5.242, 13.193], [3.416, 0.501, 11.277], [7.57, 10.186, 7.56], [1.454, 8.914, 13.248], [2.565, 8.672, 6.787], [0.814, 3.016, 13.663], [9.697, 3.078, 6.718], [5.371, 3.056, 11.453], [5.722, 7.602, 11.934], [1.729, 9.643, 14.702], [2.15, 1.126, 6.187], [9.974, 0.565, 7.624], [9.91, 5.659, 6.594], [6.497, 2.114, 6.947], [3.361, 4.907, 10.107], [7.138, 0.727, 6.377], [8.439, 0.226, 11.517], [8.919, 4.444, 7.066], [8.658, 4.427, 8.685], [4.135, 9.626, 8.89], [7.261, 4.304, 9.646], [5.377, 9.104, 9.775], [2.237, 5.653, 12.001], [6.092, 4.233, 8.562], [1.811, 0.405, 11.678], [2.488, 2.455, 7.083], [8.942, 10.105, 8.442], [6.124, 3.7, 7.019], [1.508, 7.546, 6.304], [8.492, 1.073, 5.532], [9.716, 6.627, 10.553], [8.748, 0.334, 9.884], [0.915, 8.597, 10.519], [3.309, 4.565, 8.548], [6.03, 0.002, 5.431], [0.724, 1.404, 5.454], [4.184, 1.921, 11.273], [3.316, 2.474, 22.748], [5.066, 3.59, 23.029], [-0.181, 5.001, 22.547], [5.06, 4.961, 24.498], [8.547, 3.614, 20.972], [6.992, 0.935, 20.535], [10.251, 8.31, 17.191], [6.819, 1.008, 24.139], [6.817, 10.251, 22.557], [4.878, 4.006, 20.956], [1.565, 10.211, 24.511], [6.814, 4.622, 20.222], [6.814, 7.725, 22.74], [4.779, 8.492, 20.901], [0.409, 10.242, 18.203], [10.279, 5.012, 19.344], [10.137, 6.617, 20.619], [3.513, 2.578, 20.317], [10.227, 3.054, 20.1], [4.659, 4.564, 14.554], [3.304, 5.001, 22.547], [9.119, 4.833, 17.586], [8.57, 3.589, 23.032], [8.563, 4.964, 24.499], [7.285, 4.452, 18.132], [5.559, 7.92, 17.258], [8.572, 10.212, 24.509], [5.067, 10.212, 24.512], [5.064, 8.842, 23.039], [5.895, 2.72, 17.512], [3.313, 10.25, 22.555], [3.886, 2.902, 18.433], [-0.181, 2.474, 22.75], [3.31, 6.252, 24.133], [1.567, 3.592, 23.036], [-0.108, 9.872, 20.188], [-0.182, 10.252, 22.551], [-0.188, 7.726, 22.743], [5.07, 2.154, 24.558], [1.559, 7.405, 24.562], [8.849, 6.8, 17.477], [2.931, 9.063, 15.631], [9.22, 1.098, 20.229], [3.318, 1.005, 24.139], [-0.035, 7.976, 19.182], [9.541, 4.469, 15.629], [7.369, 1.523, 17.311], [1.569, 2.154, 24.566], [5.064, 7.402, 24.561], [6.209, 5.552, 13.655], [8.137, 6.208, 20.295], [6.811, 6.255, 24.128], [5.677, 6.154, 19.587], [6.809, 5.0, 22.543], [3.502, 9.922, 20.344], [8.564, 8.842, 23.035], [-0.182, 1.003, 24.139], [1.66, 9.192, 20.936], [1.637, 3.351, 20.865], [3.684, 7.568, 16.924], [6.82, 2.475, 22.745], [8.56, 7.404, 24.56], [6.733, 10.026, 19.351], [2.309, 1.046, 19.675], [1.562, 8.842, 23.036], [3.312, 7.725, 22.748], [6.078, 3.66, 15.686], [8.456, 1.558, 14.868], [1.563, 4.962, 24.509], [8.568, 2.155, 24.566], [4.78, 1.003, 20.732], [-0.188, 6.256, 24.132], [6.506, 2.583, 19.579], [2.772, 0.852, 17.395], [9.449, 1.043, 16.82], [7.953, 3.358, 13.945], [3.055, 3.226, 14.929], [1.524, 6.42, 21.061], [9.885, 2.888, 18.166], [3.582, 6.356, 20.503], [3.671, 5.895, 15.712], [8.852, 8.77, 20.909], [8.158, 6.98, 12.666], [6.371, 10.105, 15.603], [7.116, 7.857, 18.864], [1.112, 2.057, 16.154], [3.445, 9.439, 18.385], [0.11, 2.659, 11.144], [1.246, 5.27, 14.87], [0.384, 9.697, 15.596], [0.9, 6.933, 16.17], [6.801, 3.017, 10.586], [4.743, 1.242, 16.678], [2.966, 6.641, 18.45]]}, "run_times": ["melt and quench of 2 cells with the learned potential PET-MAD, 64 runs (166 atoms): 2,287 to 4,981 s each on 4 vCPUs (AMD EPYC, Intel Xeon).", "r²SCAN relaxation, 128 runs (166 atoms): 161 to 1,592 s each on 16 vCPUs (AMD EPYC, Intel Xeon).", "HSE06 single point, 4 runs (166 atoms): 442 to 631 s each on 16 vCPUs (AMD EPYC)."]}